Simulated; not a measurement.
{"formula": "CrXeF6", "space_group": "P2_1/c", "property": "band gap and magnetic moments under pressure", "method": {"name": "r²SCAN+U+rVV10 (U = 1 eV on Cr), from cells of slightly less and more volume with the shape and atoms relaxed, at 0 K", "program": "dft", "known_error": "In our tests of r²SCAN on nine mostly stiff crystals without moments, the gap's dE/d ln V was on average 1.0 eV from the measured one and its dE/dP 7 meV per GPa, though a soft crystal's error per GPa can be many times that, and those tests say nothing of a magnet's slopes."}, "notes": ["Its molecules, chains or layers are only weakly bound to one another, so the modulus, and any slope per GPa, is rough.", "The slopes leave out spin–orbit coupling, which can change them.", "The remaining notes are on the crystal's structure and ground state.", "In our tests on five chlorides and bromides, the gap in r²SCAN with a U was up to 1.5 eV too narrow. We have tested no fluoride, whose gap may be several eV too narrow.", "r²SCAN+U+rVV10 can choose the wrong magnetic order, or give one to a crystal that really has none."], "caution": "Some of these results are doubtful; see the notes after them.", "structure": {"cell": {"a": 7.339, "b": 7.192, "c": 12.325, "beta": 126.73}, "sites": [["Cr", "4e", 0.0119, 0.0942, 0.259], ["Xe", "4e", 0.3801, 0.6544, 0.6126], ["F", "4e", 0.0316, 0.1524, 0.8104], ["F", "4e", 0.1037, 0.1553, 0.1602], ["F", "4e", 0.1593, 0.549, 0.1887], ["F", "4e", 0.2715, 0.0475, 0.4087], ["F", "4e", 0.2953, 0.6488, 0.4147], ["F", "4e", 0.4744, 0.6508, 0.7973]], "relaxed_in": "r²SCAN+U+rVV10 (U = 1 eV on Cr)", "starting_structure": "a measured one from the Crystallography Open Database"}, "values": {"gap_slope_with_pressure_meV_per_GPa": -40.9, "gap_slope_with_log_volume_eV": 0.65, "least_direct_gap_slope_with_log_volume_eV": 0.61, "log_moment_slope_with_log_volume": 0.02, "hydrostatic_bulk_modulus_GPa": 15.9}, "ground_state": {"method": "r²SCAN+U+rVV10", "program": "dft", "energy_above_hull_meV_per_atom": 4, "band_gap_eV": 1.58, "band_gap_with_spin_orbit_eV": 1.57, "magnetic_order": "antiferromagnetic"}, "notes_on_the_results": {"notes": ["With 2% less and more volume (steps of 0.02 in ln V), and the shape and atoms relaxed, in the same magnetic order, the pressure changes by +0.35 and −0.29 GPa, which is a bulk modulus of 15.9 GPa. Each 1% of volume changes a by 0.40%, b by 0.13% and c by 0.48%, and the angles too.", "The r²SCAN+U+rVV10 gap changes by −13 meV when squeezed and by +13 meV when stretched, so dE/d ln V is 0.65 eV and dE/dP is −40.9 meV per GPa.", "The least direct gap changes by −13 meV when squeezed and by +12 meV when stretched, so its dE/d ln V is 0.61 eV and its dE/dP is −38.4 meV per GPa.", "The integral of the spin density's size, which is 0.28 μB per atom, changes by −0.05% when squeezed and by +0.04% when stretched, so d ln m/d ln V is 0.02.", "A slope of under 1 eV in the volume is within the method's error, so even its sign is unsure.", "The remaining notes are on the crystal's structure and ground state.", "Its volume ends 5% smaller than in the measured structure from which it began. The calculation leaves out thermal and zero-point expansion."]}, "run_times": {"this_property": ["r²SCAN+U+rVV10 relaxation in a fixed cell, 7 runs (32 atoms, 72 k-points, spin-polarised): from 68 s (1 step) to 3.6 min (7 steps) on 16 vCPUs (AMD EPYC), summing to 18 min.", "r²SCAN+U+rVV10 single point with band energies, 3 runs (32 atoms, 72 k-points, bands at 39 k-points, spin-polarised): 51 to 69 s each on 16 vCPUs (AMD EPYC), summing to 3.1 min.", "Together these used 5.7 vCPU-hours."]}}